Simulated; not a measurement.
{"series": "Cl in place of the X (X is the site's own atom), at the dangling bond that H198 leaves in a stack of amorphous HfO₂ on monolayer MoS₂, and in stacks of the same bonding, by the sheet's metal", "what_changes": "the sheet's metal", "about": "These values are gathered from the members' own records, and the series may have further members that aren't given here. A pair of members is compared in the methods that have both. The methods disagree on it if two put it in opposite orders, each by more than any stated margin, and it's otherwise too close to tell if one is within that margin. Signs are counted likewise. A percentage is null where the mean size is within the margin. Agreement between methods doesn't show that they're right.", "quantities": [{"quantity": "the energy that passivation takes up, in eV, with atoms exchanged with their elements and the Fermi level at mid-gap in the material that each member names", "methods_and_checks": [{"for": ["Mo: a dangling bond on O, backed by two Hf, with monolayer MoS₂"], "about": "Plane-wave PAW DFT, with waves that fade out about a cutoff of 510 eV and end at 561, the one k-point (¼, ¼, ¼) and 0.01 eV of Gaussian smearing. The meta-GGA r²SCAN and the screened hybrid HSE06 each relaxed all the atoms, at a fixed lattice. In this stack r²SCAN has rVV10 and HSE06 has D3(BJ), and the others have no dispersion. In the model that corrects for periodic images, the sheet has its bulk crystal's permittivities over one layer's spacing, and a further 0.6 Å of vacuum, with smoothed edges, parts it from the insulator on each side. That width was fitted to the far atoms' potentials in 58 charged states of such stacks with glasses, and in five with h-BN. The learned potential PET-MAD proposed the forms. Each defect is in its lowest held charge, and a group such as OH is whole unless a note says otherwise. A layer's band edges are calculated apart, in the same functional on a k-mesh, and lined up by the potential at its inner atoms. They are the bulk material's, and lack a thin layer's confinement, though a monolayer's are those of the lone sheet. A crystal's have r²SCAN's shift from spin–orbit coupling, which nothing else has, and a glass's lie in the tails of its bands. Against 10 measured activation energies of H₂'s reaction with dangling bonds and of the H's loss, with zero-point terms, HSE06 was 0.35 eV off on average (16% of their size). That missed our marks, but beat predicting no change between like cases. The others' mean misses were: HISS 0.36 eV (17%), r²SCAN 0.39 eV (18%). At the Si and Ge of a channel, its barriers counted from H₂ in the gas were on average 0.33 eV too low (21%), and its energies to free an H atom 0.48 eV too high (18%). Some of the measured barriers count from H₂ dissolved in the oxide, which could move that first error by 0.1 eV (6%) either way. Those are all in Si, SiGe, SiC or SiO₂, and no other material's, passivant's or step's energy was checked. r²SCAN's anharmonic X–H stretches were on average 2.6% from 12 measured ones, some of them on free surfaces. That failed our check, as it did no better between like cases than predicting no change. Against 10 measured levels of dangling bonds at Si and SiC under SiO₂, HSE06 was 0.58 eV off on average (28% of the gap). That failed our check, as it did no better between like cases than predicting no change. On Si its +1/0 levels were on average 0.31 eV too low (28%), and its 0/−1 levels 0.13 eV too high (12%). On SiC those of a C adatom over a second-layer C, which may not be the measured centre, were 2.01 eV too high (62%). Against 46 measured levels of main-group defects in bulk crystals, placed in the middle of such stacks' channels, HSE06 gave a value for 43, and was 0.13 eV off on average (7% of the gap). That missed our marks, but beat predicting no change between like cases. Against 24 measured levels of transition metals placed likewise, HSE06 was 0.18 eV off on average (13% of the gap). That passed our check. Against 9 measured levels in insulators, which are less surely assigned, HSE06 gave a value for 7, and was 0.54 eV off on average (8% of the insulator's calculated gap), mostly too low. That missed our marks, but beat predicting no change between like cases. Against 36 measured valence offsets at insulators, HSE06 was 0.73 eV off on average (36% of their size), mostly too low. That missed our marks, but beat predicting no change between like cases. HSE06's isotropic hyperfine couplings were a median of 22% from 9 measured ones. That missed our marks, but beat predicting no change between like cases."}, {"for": ["W: a dangling bond on O, backed by two Hf, with monolayer WS₂"], "about": "Plane-wave PAW DFT, with waves that fade out about a cutoff of 510 eV and end at 561, the one k-point (¼, ¼, ¼) and 0.01 eV of Gaussian smearing. The meta-GGA r²SCAN and the screened hybrid HSE06 each relaxed all the atoms, at a fixed lattice. In this stack r²SCAN has rVV10 and HSE06 has D3(BJ), and the others have no dispersion. In the model that corrects for periodic images, the sheet has its bulk crystal's permittivities over one layer's spacing, and a further 0.6 Å of vacuum, with smoothed edges, parts it from the insulator on each side. That width was fitted to the far atoms' potentials in 58 charged states of such stacks with glasses, and in five with h-BN. The learned potential PET-MAD proposed the forms. Each defect is in its lowest held charge, and a group such as OH is whole unless a note says otherwise. A layer's band edges are calculated apart, in the same functional on a k-mesh, and lined up by the potential at its inner atoms. They are the bulk material's, and lack a thin layer's confinement, though a monolayer's are those of the lone sheet. A crystal's have r²SCAN's shift from spin–orbit coupling, which nothing else has, and a glass's lie in the tails of its bands. Against 10 measured activation energies of H₂'s reaction with dangling bonds and of the H's loss, with zero-point terms, HSE06 was 0.35 eV off on average (16% of their size). That missed our marks, but beat predicting no change between like cases. The others' mean misses were: HISS 0.36 eV (17%), r²SCAN 0.39 eV (18%). At the Si and Ge of a channel, its barriers counted from H₂ in the gas were on average 0.33 eV too low (21%), and its energies to free an H atom 0.48 eV too high (18%). Some of the measured barriers count from H₂ dissolved in the oxide, which could move that first error by 0.1 eV (6%) either way. Those are all in Si, SiGe, SiC or SiO₂, and no other material's, passivant's or step's energy was checked. r²SCAN's anharmonic X–H stretches were on average 2.6% from 12 measured ones, some of them on free surfaces. That failed our check, as it did no better between like cases than predicting no change. Against 10 measured levels of dangling bonds at Si and SiC under SiO₂, HSE06 was 0.58 eV off on average (28% of the gap). That failed our check, as it did no better between like cases than predicting no change. On Si its +1/0 levels were on average 0.31 eV too low (28%), and its 0/−1 levels 0.13 eV too high (12%). On SiC those of a C adatom over a second-layer C, which may not be the measured centre, were 2.01 eV too high (62%). Against 46 measured levels of main-group defects in bulk crystals, placed in the middle of such stacks' channels, HSE06 gave a value for 43, and was 0.13 eV off on average (7% of the gap). That missed our marks, but beat predicting no change between like cases. Against 24 measured levels of transition metals placed likewise, HSE06 was 0.18 eV off on average (13% of the gap). That passed our check. Against 9 measured levels in insulators, which are less surely assigned, HSE06 gave a value for 7, and was 0.54 eV off on average (8% of the insulator's calculated gap), mostly too low. That missed our marks, but beat predicting no change between like cases. Against 36 measured valence offsets at insulators, HSE06 was 0.73 eV off on average (36% of their size), mostly too low. That missed our marks, but beat predicting no change between like cases. HSE06's isotropic hyperfine couplings were a median of 22% from 9 measured ones. That missed our marks, but beat predicting no change between like cases."}], "members": [{"member": "Mo: a dangling bond on O, backed by two Hf, with monolayer MoS₂", "note": "At mid-gap HSE06 has the charge −1 when bare, and 0 with the passivant.", "HSE06": -0.73, "HISS": -0.52, "r²SCAN": -0.3}, {"member": "W: a dangling bond on O, backed by two Hf, with monolayer WS₂", "note": "At mid-gap HSE06 has the charge −1 when bare, and 0 with the passivant.", "HSE06": -0.33, "HISS": -0.06, "r²SCAN": 0.05}], "agreement": {"margin": 0.05, "all methods": {"on_each_member's_sign": {"agree": 1, "disagree": 0, "too_close_to_tell": 1}, "on_each_pair's_order": {"agree": 1, "disagree": 0}}, "HISS against HSE06": {"on_each_member's_sign": {"agree": 2, "disagree": 0}, "on_each_pair's_order": {"agree": 1, "disagree": 0}, "mean_difference": 0.24, "mean_absolute_difference_as_percent_of_the_mean_size": 45.3, "mean_absolute_difference_in_changes_between_members_as_percent_of_their_mean_size": 15.0}, "r²SCAN against HSE06": {"on_each_member's_sign": {"agree": 1, "disagree": 0, "too_close_to_tell": 1}, "on_each_pair's_order": {"agree": 1, "disagree": 0}, "mean_difference": 0.405, "mean_absolute_difference_as_percent_of_the_mean_size": 76.4, "mean_absolute_difference_in_changes_between_members_as_percent_of_their_mean_size": 12.5}}}]}